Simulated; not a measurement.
{"formula": "NaZnMoO4(OH)", "space_group": "Pnma", "property": "band gap", "method": {"name": "HSE06, without phonons or spin–orbit coupling, but for the values that name the coupling", "program": "dft"}, "notes": ["Coordinates of k are in the reciprocal axes of the conventional cell."], "values": {"band_gap_eV": 4.71, "gap_type": "indirect", "valence_top_at": "Γ", "conduction_bottom_at": "zone-boundary point k = (0, 0.5, 0)", "least_direct_gap_eV": 4.92, "least_direct_gap_at": "Γ", "band_gap_with_spin_orbit_eV": 4.71}, "structure": {"cell": {"a": 7.83, "b": 6.124, "c": 9.218}, "sites": [["Na", "4c", 0.1374, 0.25, 0.3123], ["Zn", "4a", 0, 0, 0], ["Mo", "4c", 0.124, 0.25, 0.6709], ["O", "4c", 0.1324, 0.25, 0.0653], ["O", "4c", 0.3151, 0.25, 0.5629], ["O", "4c", 0.4536, 0.25, 0.9517], ["O", "8d", 0.1141, 0.0133, 0.7806], ["H", "4c", 0.2465, 0.25, 0.0229]], "relaxed_in": "r²SCAN", "starting_structure": "a measured one from the Crystallography Open Database"}, "ground_state": {"method": "r²SCAN", "program": "dft", "energy_above_hull_meV_per_atom": 0, "band_gap_eV": 3.44, "magnetic_order": "none"}, "notes_on_the_results": {"notes": ["Spin–orbit coupling doesn't change the gap in r²SCAN on this structure, and so is taken not to change HSE06's."], "on_the_method": {"known_error": "In our tests on 35 oxides of early transition metals to which it gave over 4 eV, HSE06's gap was always wider than the measured one, mostly an edge of absorption, by 1.0 eV on average."}}, "run_times": {"this_property": ["HSE06 single point with band energies (36 atoms, 12 k-points, bands at 6 k-points): 25 s on 16 vCPUs (AMD EPYC).", "r²SCAN+SOC single point with band energies (36 atoms, 24 k-points, with a search for the band edges over many further k-points): 29 s on 16 vCPUs (AMD EPYC).", "Together these used 14 vCPU-minutes.", "Of these, the runs added for a study of the band edges with spin–orbit coupling (methods run: r²SCAN+SOC) used 7.7 vCPU-minutes.", "A calculation may also rest on runs that weren't added for it."]}}